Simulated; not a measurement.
{"formula": "SrLa2In6", "space_group": "P6/mmm", "property": "relaxed structure and formation energy", "method": {"name": "r²SCAN", "program": "dft", "known_error": "On alloys and other crystals with few anions or none in our tests, it missed measured formation enthalpies by 0.05 eV per atom and volumes by 1.5% on average. Its competing phases and elements may have used any of our builds. Put on one zero, their energies agreed within 0.13 meV per atom in nine of ten, but about one magnetic run in fifty ended in another state."}, "notes": ["A learned potential took the relaxation's first steps, and DFT finished it. No distortion of lower symmetry was looked for, except any that an order of spins or orbitals brings, so the crystal may be unstable against one.", "The hull is built from a list of measured and predicted phases of these elements, in the same method. Most of those were relaxed by a learned potential and then loosely by DFT, which in a few left the potential's cell as it was.", "The states at the Fermi level are averaged over about 0.1 eV.", "The formation energy is relative to fcc Sr (ferromagnetic in r²SCAN, unlike the real metal; the moments lower that metal by about 8 meV per Sr atom), double hcp La and tetragonal In.", "Our list of phases has no other structure of this formula, so none was compared."], "values": {"formation_energy_eV_per_atom": -0.606, "energy_above_hull_meV_per_atom": 48, "cohesive_energy_eV_per_atom": 3.28, "band_gap_eV": 0.0, "states_at_fermi_level_per_eV_per_atom": 0.53, "unenhanced_sommerfeld_coefficient_mJ_per_K2_per_mol_of_atoms": 1.25, "density_g_per_cm3": 6.75, "volume_Å3_per_atom": 28.84, "magnetic_order": "none", "dimensions_of_bonding": 3, "is_polar": false, "nearest_neighbours_Å": {"In–In": 2.85, "La–In": 3.5, "Sr–In": 3.52}, "neighbours": {"Sr": "12 In at 3.52 Å and 2 Sr at 4.01 Å", "La": "12 In at 3.50 Å and 2 La at 4.01 Å", "In": "3 In (1 at 2.85 and 2 at 2.90 Å), 4 La at 3.50 Å and 2 Sr at 3.52 Å"}, "lowest_mixture_of_other_formulas": [{"formula": "LaIn2", "space_group": "Imma", "share_of_atoms": 0.667, "formation_energy_eV_per_atom": -0.67, "structure_is_from": "the Materials Project"}, {"formula": "SrIn2", "space_group": "P6_3/mmc", "share_of_atoms": 0.333, "formation_energy_eV_per_atom": -0.621, "structure_is_from": "the Materials Project"}], "energy_above_that_mixture_meV_per_atom": 48}, "structure": {"cell": {"a": 8.642, "c": 4.013}, "sites": [["Sr", "1a", 0, 0, 0], ["La", "2c", "1/3", "2/3", 0], ["In", "6k", 0.335, 0, 0.5]], "relaxed_in": "r²SCAN", "before_relaxation": {"source": "a calculated one from the Alexandria database", "space_group": "P6/mmm", "cell": {"a": 8.8, "c": 3.871}, "sites": [["Sr", "1a", 0, 0, 0], ["La", "2c", "1/3", "2/3", 0], ["In", "6k", 0.3349, 0, 0.5]]}}, "notes_on_the_results": {"notes": ["No lower state came from starting with parallel or opposed spins."]}, "run_times": {"relaxation_and_ground_state": ["The learned potential PET-MAD, first guess at the structure, which DFT may not use (9 atoms): 11 s on 4 vCPUs (AMD EPYC).", "r²SCAN single point, 9 runs: from 7 s (9 atoms, 144 k-points, light settings) to 29 s (18 atoms, 80 k-points, spin-polarised, light settings) on 4 vCPUs (AMD EPYC), summing to 2.6 min.", "r²SCAN single point (18 atoms, 72 k-points, spin-polarised, light settings): 19 s on 16 vCPUs (AMD EPYC).", "r²SCAN relaxation (9 atoms, 250 k-points, 5 steps): 11 s on 16 vCPUs (AMD EPYC).", "r²SCAN single point with band energies (9 atoms, 250 k-points, bands at 98 k-points): 10 s on 16 vCPUs (AMD EPYC).", "Together these used 22 vCPU-minutes."]}}